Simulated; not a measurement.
{"formula": "NdAuGe", "space_group": "P6_3mc", "property": "Bader charges", "method": {"name": "r²SCAN, with Bader's analysis of the density", "program": "our DFT code", "known_error": "In our tests on ten compounds of lanthanides with 4f in the core, our DFT code's charge on the lanthanide was 0.03 to 0.08 e higher than VASP's, and no other element's differed by more."}, "notes": ["A Bader charge is not an oxidation state: in a salt it's usually smaller, and in an alloy it also counts how the atoms share the space.", "Our own script averages the atoms' charges, and gives any maximum of the density on a bond between two like atoms of a non-metal or metalloid to those atoms.", "Electrons between the atoms, as in an electride, count as an atom's unless the density has a maximum there.", "The values leave out spin–orbit coupling.", "The remaining notes are on the crystal's structure and ground state.", "Nd is calculated as trivalent, with its 4f electrons held in the core, so their moment and levels are left out. Its PAW file is pslibrary's, regenerated with an added f projector that was set by agreement with VASP.", "The ground state's values with spin–orbit coupling are our DFT code's without it, plus the changes that VASP finds in r²SCAN, since our DFT code can't add it with our PAW files that hold 4f electrons in the core."], "caution": "The crystal's structure or ground state is in some doubt; see the notes after the results.", "values": {"mean_charges_e": {"Nd": 1.67, "Au": -1.13, "Ge": -0.54}, "mean_basin_volumes_Å3": {"Nd": 19.9, "Au": 26.1, "Ge": 22.1}}, "structure": {"cell": {"a": 4.44, "c": 7.988}, "sites": [["Nd", "2a", 0, 0, 0], ["Au", "2b", "1/3", "2/3", 0.2336], ["Ge", "2b", "1/3", "2/3", 0.7769]], "relaxed_in": "r²SCAN", "starting_structure": "a calculated one from the Materials Project"}, "ground_state": {"method": "r²SCAN", "program": "our DFT code", "energy_above_hull_meV_per_atom": 0, "magnetic_order_without_4f_moments": "none"}, "notes_on_the_results": {"notes": ["The remaining notes are on the crystal's structure and ground state.", "Learned potentials relaxed some other structures of this formula and put them higher, and DFT didn't calculate them, so one may still be lower."]}, "run_times": {"this_property": ["Our DFT code, r²SCAN single point with Bader charges (6 atoms, 847 k-points): 24 s on 4 vCPUs (AMD EPYC)."]}}